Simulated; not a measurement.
{"formula": "MgPd6Au5", "space_group": "Cmmm", "property": "Mössbauer parameters", "of": {"nucleus": "197Au"}, "method": {"name": "r²SCAN", "program": "our DFT code", "known_error": "Those of linear gold(I) were 11 to 38% too small, and those of square-planar gold(III) up to 1.9 mm/s off, most of all where the measured one is near zero."}, "notes": ["Spin–orbit coupling is left out, which can move the gradients at and beside Au. In our tests it moved some heavy elements' by next to nothing, and Bi's in Bi₂Se₃ by over half."], "caution": "Some of these results are doubtful; see the notes after them.", "structure": {"cell": {"a": 4.494, "b": 13.489, "c": 6.401}, "sites": [["Mg", "2a", 0, 0, 0], ["Pd", "4l", 0, 0.5, 0.2417], ["Pd", "8n", 0, 0.1653, 0.2486], ["Au", "2d", 0, 0, 0.5], ["Au", "4i", 0, 0.3324, 0], ["Au", "4j", 0, 0.3355, 0.5]], "relaxed_in": "r²SCAN", "starting_structure": "a calculated one from the Alexandria database"}, "values": {"sites": {"Au1": {"isomer_shift_mm_per_s": null, "quadrupole_splitting_mm_per_s": -0.17, "Vzz_1e21_V_per_m2": -1.6, "asymmetry": 0.41, "Vzz_axis": "along b"}, "Au2": {"isomer_shift_mm_per_s": null, "quadrupole_splitting_mm_per_s": -0.05}, "Au3": {"isomer_shift_mm_per_s": null, "quadrupole_splitting_mm_per_s": 0.1, "Vzz_1e21_V_per_m2": 0.86, "asymmetry": 0.57, "Vzz_axis": "along b"}}}, "ground_state": {"method": "r²SCAN", "program": "our DFT code", "energy_above_hull_meV_per_atom": 20, "magnetic_order": "none"}, "repeats": [{"of": "a Mössbauer calculation", "report": ["Where the record gives no value, any figure that this repeat has for it isn't a value either.", "Mössbauer parameters of ¹⁹⁷Au, by VASP in r²SCAN, for the crystal at rest and without moments. Every atom is held where it was in our DFT code's calculation of the quadrupole splitting.", "Au1: quadrupole splitting +0.28 mm/s, from Vzz = +2.55 along a and η = 0.41.", "Au2: quadrupole splitting −0.10 mm/s, from Vzz = −0.86 along b and η = 0.82 (a coarser mesh of k-points changes it by 0.02 mm/s).", "Au3: quadrupole splitting +0.15 mm/s, from Vzz = +1.33 along b and η = 0.67 (a coarser mesh of k-points changes it by 0.01 mm/s).", "The isomer shift isn't repeated, since VASP gives no density at a nucleus.", "Vzz is in 10²¹ V/m², and the splitting is for Q = +547 mb.", "Spin–orbit coupling is left out, which can move the gradients at and beside Au.", "The number of sites follows from the structure, which the repeat holds, so it isn't checked.", "In our repeats of about 150 crystals, VASP's gradients of over 10²¹ V/m² at Os to Hg differed in size from those of our DFT code by a median 19%, and were the larger four times in five."]}], "notes_on_the_results": {"notes": ["The parameters are for atoms at rest. Velocities are for the γ ray of 77.3 keV. The splitting has the sign of eQVzz, for the ground level's tabulated quadrupole moment Q of +547 mb (Stone, IAEA, INDC(NDS)-0833, 2021). A site's number counts its element's sites in the structure's order.", "At Au1 the isomer shift comes out as +1.01 mm/s.", "At Au2 the isomer shift comes out as +1.37 mm/s.", "At Au2, a coarser mesh of k-points changes the quadrupole splitting by 0.02 mm/s.", "So its gradient, in 10²¹ V/m², isn't given as a value: Vzz = −0.44 along b and η = 0.73.", "At Au3 the isomer shift comes out as +0.83 mm/s.", "At Au3, a coarser mesh of k-points changes the quadrupole splitting by 0.01 mm/s.", "By Löwdin's projections in our DFT code, Au1's d orbitals hold 9.77 electrons, and dxy + dx²−y² − (dxz + dyz)/2 − dz² is +0.01, with z along the axis of Vzz; Au2's d orbitals hold 9.74 electrons, and dxy + dx²−y² − (dxz + dyz)/2 − dz² is +0.01, with z along the axis of Vzz; Au3's d orbitals hold 9.76 electrons, and dxy + dx²−y² − (dxz + dyz)/2 − dz² is −0.01, with z along the axis of Vzz. These counts move charge from anions to cations, so they compare only between sites with like neighbours, and to about 0.03 electron. A positive imbalance makes Vzz more positive, but uneven p orbitals, which aren't counted, often outweigh it.", "The isomer shift is against a source in Pt, from the density at the nucleus by a straight line that is fitted to the measured shifts of 12 sites. It misses those by nearly a fifth of their range, so the shift isn't given as a value.", "The remaining notes are on the crystal's structure and ground state.", "Started from a learned potential's guess instead, DFT relaxes the crystal into another form, with space group Cmmm and 16.04 Å³ per atom, which is 10 meV per atom lower.", "Another structure of this formula, one from Alexandria in space group Immm, lies 10 meV per atom below the crystal."]}, "run_times": {"this_property": ["Our DFT code, r²SCAN single point with electric field gradients (12 atoms, 960 k-points): 1.9 min on 4 vCPUs (Intel Xeon).", "Our DFT code, r²SCAN single point with electric field gradients on a coarser k-mesh as a check (12 atoms, 480 k-points): 42 s on 4 vCPUs (Intel Xeon).", "Our DFT code, r²SCAN single point (12 atoms, 480 k-points): 30 s on 16 vCPUs (Intel Xeon).", "Together these used 19 vCPU-minutes."]}}